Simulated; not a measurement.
{"formula": "YMn3Si2", "space_group": "C2/m", "property": "Bader charges", "method": {"name": "r²SCAN, with Bader's analysis of the density", "program": "our DFT code", "known_error": "In our tests on over 100 crystals, our DFT code's and VASP's mean charges of an element differed by 0.01 e in the median, and by about 0.3 e at most, in perchlorates, where our DFT code's match a calculation with all the electrons."}, "notes": ["Sites are numbered by element in the order of the structure's list, and are given only where an element's atoms differ by 0.05 e or more.", "A Bader charge is not an oxidation state: in a salt it's usually smaller, and in an alloy it also counts how the atoms share the space.", "Our own script averages the atoms' charges, and gives any maximum of the density on a bond between two like atoms of a non-metal or metalloid to those atoms.", "Electrons between the atoms, as in an electride, count as an atom's unless the density has a maximum there.", "The remaining notes are on the crystal's structure and ground state.", "r²SCAN can give a metal moments that are too large, or that the real one lacks, and can choose the wrong order.", "r²SCAN's large moments on Mn made several metals' volumes over 5% too large in our tests."], "values": {"mean_charges_e": {"Y": 1.68, "Mn": 0.2, "Si": -1.14}, "charges_of_unlike_sites_e": {"Si1": -1.24, "Si2": -1.04}, "mean_basin_volumes_Å3": {"Y": 15.7, "Mn": 13.4, "Si": 20.9}}, "structure": {"cell": {"a": 14.846, "b": 3.933, "c": 7.442, "beta": 116.15}, "sites": [["Y", "4i", 0.1484, 0, 0.0647], ["Mn", "4i", 0.0439, 0, 0.3797], ["Mn", "4i", 0.3103, 0, 0.5396], ["Mn", "4i", 0.4109, 0, 0.3333], ["Si", "4i", 0.1942, 0, 0.6969], ["Si", "4i", 0.4777, 0, 0.8262]], "relaxed_in": "r²SCAN", "starting_structure": "a calculated one from the Alexandria database"}, "ground_state": {"method": "r²SCAN", "program": "our DFT code", "energy_above_hull_meV_per_atom": 44, "magnetic_order": "antiferromagnetic"}, "run_times": {"this_property": ["Our DFT code, r²SCAN single point with Bader charges (12 atoms, 640 k-points, spin-polarised): 2.0 min on 16 vCPUs (AMD EPYC)."]}}